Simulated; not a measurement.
{"formula": "Ca2RhAl", "space_group": "R3m", "property": "plasma frequency and Fermi velocity", "method": {"name": "r²SCAN+rVV10", "program": "The DFT code and BoltzTraP2 26.3.1", "known_error": "In our tests on 28 metals, its plasma frequencies missed the measured ones by 13% in the median and were mostly too high, most of all in the magnets Fe and FeSn, at 1.7 and 2.6 times the measured."}, "notes": ["BoltzTraP2 interpolated the bands from 512 irreducible k-points. The sums over the Fermi surface are at 300 K, without spin–orbit coupling. The plasma frequency is Drude's, unscreened. All electrons are taken to have one mean free path λ, which isn't calculated. Correlations that make electrons heavier are left out."], "values": {"plasma_frequency_eV": 4.38, "rms_fermi_velocity_1e5_m_per_s": 5.86, "resistivity_times_mean_free_path_1e-16_ohm_m2": 15.9, "lowest_plasma_frequency_eV": 4.12, "highest_plasma_frequency_eV": 4.51, "resistivity_times_mean_free_path_along_best_axis_1e-16_ohm_m2": 15.8, "resistivity_times_mean_free_path_along_worst_axis_1e-16_ohm_m2": 16.2}, "structure": {"cell": {"a": 4.181, "c": 22.531}, "sites": [["Ca", "3a", 0, 0, 0], ["Ca", "3a", 0, 0, 0.1787], ["Rh", "3a", 0, 0, 0.4221], ["Al", "3a", 0, 0, 0.7562]], "relaxed_in": "r²SCAN+rVV10", "starting_structure": "a calculated one from the Alexandria database"}, "ground_state": {"method": "r²SCAN+rVV10", "program": "dft", "energy_above_hull_meV_per_atom": 119, "magnetic_order": "none"}, "notes_on_the_results": {"notes": ["The plasma frequency is 4.51 eV in the ab plane and 4.12 along c, with a root mean square of 4.38. On their own k-mesh, these sums have 0.61 states per eV and atom at the Fermi level.", "The resistivity times λ is 15.8 × 10⁻¹⁶ Ω m² in the ab plane and 16.2 along c, with a harmonic mean of 15.9."]}, "run_times": {"this_property": ["r²SCAN+rVV10 single point with band energies, 2 runs (4 atoms, 400 k-points): 13 s (bands at 80 k-points) and 18 s (bands at 213 k-points) on 4 vCPUs (AMD EPYC).", "r²SCAN+rVV10 single point with band energies, 3 runs (4 atoms, 400 k-points): from 9 s (bands at 512 k-points) to 11 s (bands at 320 k-points) on 16 vCPUs (AMD EPYC), summing to 30 s.", "BoltzTraP2, band interpolation and Boltzmann transport, 3 runs (4 atoms, 3 bands): from 6 s (80 irreducible k-points) to 6 s (512 irreducible k-points) on 4 vCPUs (AMD EPYC), summing to 18 s.", "Together these used 11 vCPU-minutes."]}}